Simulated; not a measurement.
{"series": "CHCHCCC* → CHCHC* + C2*, on the clean faces of conductors", "what_changes": "the face", "about": "These values are gathered from the members' own records, and the series may have further members that aren't given here. A pair of members is compared in the methods that have both. The methods disagree on it if two put it in opposite orders, each by more than any stated margin, and it's otherwise too close to tell if one is within that margin. Signs are counted likewise. A percentage is null where the mean size is within the margin. Agreement between methods doesn't show that they're right.", "quantities": [{"quantity": "the reaction's energy, in eV", "methods_and_checks": ["Plane-wave PAW DFT. rev-vdW-DF2 made the structures and vibrations, from starts that learned potentials proposed, and r²SCAN+rVV10, optB88-vdW and RPBE are single points on those structures. optB88-vdW is close kin to rev-vdW-DF2, so their agreement shows little, and RPBE has no dispersion, so it binds large fragments too weakly. A star marks what is adsorbed. Each fragment is alone in its cell on a clean face, where a film that grows is crowded and rough. Energies are electronic, with no zero-point energy unless they say so. Against 9 binding energies of H, O and small molecules on Ru, Rh and Ir, derived from measurements, the mean absolute error was 0.33 eV (29% of the mean size) in rev-vdW-DF2, 0.49 (43%) in r²SCAN+rVV10, 0.33 (29%) in optB88-vdW and 0.29 (25%) in RPBE. In rev-vdW-DF2, all of them were too strong. RPBE's error is mostly that of NH₃ and two alkanes, which it binds too weakly or not at all. In rev-vdW-DF2, 7 differences between them of over 0.2 eV (0.61 on average) were 25% off, and 100% had the right sign. So rev-vdW-DF2 missed our pass mark (0.2 eV and 25%, with differences under 50% off and 85% right in sign). Trends between faces are barely tested. No measured case had a halogen, a precursor or a large ligand, or was on Mo or a compound."], "members": [{"member": "NiSi(111)", "rev-vdW-DF2": -0.05, "r²SCAN+rVV10": -0.19, "optB88-vdW": -0.1, "RPBE": 0.0}, {"member": "η₂-CuAl(001)", "rev-vdW-DF2": 0.97, "r²SCAN+rVV10": 0.87, "optB88-vdW": 0.93, "RPBE": 1.02}], "agreement": {"margin": 0.05, "all methods but RPBE": {"on_each_member's_sign": {"agree": 1, "disagree": 0, "too_close_to_tell": 1}, "on_each_pair's_order": {"agree": 1, "disagree": 0}}, "all methods": {"on_each_member's_sign": {"agree": 1, "disagree": 0, "too_close_to_tell": 1}, "on_each_pair's_order": {"agree": 1, "disagree": 0}}, "r²SCAN+rVV10 against rev-vdW-DF2": {"on_each_member's_sign": {"agree": 1, "disagree": 0, "too_close_to_tell": 1}, "on_each_pair's_order": {"agree": 1, "disagree": 0}, "mean_difference": -0.12, "mean_absolute_difference_as_percent_of_the_mean_size": 23.5, "mean_absolute_difference_in_changes_between_members_as_percent_of_their_mean_size": 3.9}, "optB88-vdW against rev-vdW-DF2": {"on_each_member's_sign": {"agree": 1, "disagree": 0, "too_close_to_tell": 1}, "on_each_pair's_order": {"agree": 1, "disagree": 0}, "mean_difference": -0.045, "mean_absolute_difference_as_percent_of_the_mean_size": 8.8, "mean_absolute_difference_in_changes_between_members_as_percent_of_their_mean_size": 1.0}, "RPBE against rev-vdW-DF2": {"on_each_member's_sign": {"agree": 1, "disagree": 0, "too_close_to_tell": 1}, "on_each_pair's_order": {"agree": 1, "disagree": 0}, "mean_difference": 0.05, "mean_absolute_difference_as_percent_of_the_mean_size": 9.8, "mean_absolute_difference_in_changes_between_members_as_percent_of_their_mean_size": 0.0}}}, {"quantity": "the barrier, as the rise from the reactants to the highest of them, the top and the products, in eV", "methods_and_checks": ["Plane-wave PAW DFT. rev-vdW-DF2 made the structures and vibrations, from starts that learned potentials proposed, and r²SCAN+rVV10, optB88-vdW and RPBE are single points on those structures. optB88-vdW is close kin to rev-vdW-DF2, so their agreement shows little, and RPBE has no dispersion, so it binds large fragments too weakly. A star marks what is adsorbed. Each fragment is alone in its cell on a clean face, where a film that grows is crowded and rough. Energies are electronic, with no zero-point energy unless they say so. Against 15 barriers of small molecules on Ru, Rh, Ir and NiAl, derived from measurements (three are those of functionals that match molecular beams, one of them RPBE), the mean absolute error was 0.41 eV (46% of the mean size) in rev-vdW-DF2, 0.50 (55%) in r²SCAN+rVV10, 0.35 (39%) in optB88-vdW and 0.16 (18%) in RPBE. On average rev-vdW-DF2 put the 7 from the gas 0.56 eV (77%) too low, the 5 splittings on the surface 0.29 eV (31%) too low and the 3 recombinations 0.28 eV (22%) too high. In rev-vdW-DF2, 29 differences between them of over 0.2 eV (0.87 on average) were 58% off, and 86% had the right sign. So rev-vdW-DF2 missed our pass mark (0.2 eV and 25%, with differences under 50% off and 85% right in sign). RPBE met it. Trends between faces are barely tested. No measured case had a halogen, a precursor or a large ligand, or was on Mo or a silicide."], "members": [{"member": "NiSi(111)", "note": "The top moves an atom of the slab by 0.84 Å, so it doesn't simply lie on the face as that was cut.", "rev-vdW-DF2": 1.76, "r²SCAN+rVV10": 1.81, "optB88-vdW": 1.73, "RPBE": 1.75}, {"member": "η₂-CuAl(001)", "note": "The top moves an atom of the slab by 1.48 Å, so it doesn't simply lie on the face as that was cut.", "rev-vdW-DF2": 1.51, "r²SCAN+rVV10": 1.56, "optB88-vdW": 1.48, "RPBE": 1.82}], "agreement": {"margin": 0.05, "all methods but RPBE": {"on_each_member's_sign": {"agree": 2, "disagree": 0}, "on_each_pair's_order": {"agree": 1, "disagree": 0}}, "all methods": {"on_each_member's_sign": {"agree": 2, "disagree": 0}, "on_each_pair's_order": {"agree": 0, "disagree": 1}}, "r²SCAN+rVV10 against rev-vdW-DF2": {"on_each_member's_sign": {"agree": 2, "disagree": 0}, "on_each_pair's_order": {"agree": 1, "disagree": 0}, "mean_difference": 0.05, "mean_absolute_difference_as_percent_of_the_mean_size": 3.1, "mean_absolute_difference_in_changes_between_members_as_percent_of_their_mean_size": 0.0}, "optB88-vdW against rev-vdW-DF2": {"on_each_member's_sign": {"agree": 2, "disagree": 0}, "on_each_pair's_order": {"agree": 1, "disagree": 0}, "mean_difference": -0.03, "mean_absolute_difference_as_percent_of_the_mean_size": 1.8, "mean_absolute_difference_in_changes_between_members_as_percent_of_their_mean_size": 0.0}, "RPBE against rev-vdW-DF2": {"on_each_member's_sign": {"agree": 2, "disagree": 0}, "on_each_pair's_order": {"agree": 0, "disagree": 1}, "mean_difference": 0.15, "mean_absolute_difference_as_percent_of_the_mean_size": 9.8, "mean_absolute_difference_in_changes_between_members_as_percent_of_their_mean_size": 128.0}}}]}